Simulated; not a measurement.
{"formula": "BaAg2PbF8", "space_group": "I-4", "property": "refractive index and optical absorption", "method": {"name": "r²SCAN by independent particles, moved to HSE06's gap, without excitons, local fields, phonons or spin–orbit coupling", "program": "dft", "known_error": "In our tests on 54 crystals with direct gaps over 1.2 eV, it missed the refractive index measured below the gap by 3% on average, while Abbe numbers were about a quarter too high, and absorption near the edge was often only half the measured."}, "notes": ["The onsets share the error of HSE06's gap. In our tests on 80 compounds of Cu or Ag, HSE06 missed the measured gap by 0.35 eV on average, and was usually too narrow.", "In our tests on five halides of Tl or Pb, HSE06's gap with the coupling was 0.4 to 1.0 eV narrower than the measured one.", "The remaining notes are on the crystal's structure and ground state.", "r²SCAN puts Cu's and Ag's filled d levels too high, so such a compound's gap is typically 1 to 2 eV too narrow, and can close."], "caution": "Some of these results are doubtful; see the notes after them.", "structure": {"cell": {"a": 5.903, "c": 11.258}, "sites": [["Ag", "2a", 0, 0, 0], ["Ag", "2c", 0, 0.5, 0.25], ["Ba", "2b", 0, 0, 0.5], ["Pb", "2d", 0, 0.5, 0.75], ["F", "8g", 0.142, 0.3159, 0.9033], ["F", "8g", 0.2047, 0.2203, 0.6808]], "relaxed_in": "r²SCAN", "starting_structure": "a calculated one from the Alexandria database"}, "values": {"refractive_index_at_long_wavelengths": 1.75, "electronic_permittivity": 3.07, "refractive_index_at_589_nm": 1.94, "refractive_index_at_589_nm_by_polarisation": {"across c": 1.96, "along c": 1.9}, "birefringence_at_long_wavelengths": 0.045, "birefringence_at_589_nm": 0.055, "abbe_number": null, "onset_of_direct_absorption_at_1_per_μm_eV": 2.09, "onset_above_band_gap_eV": 0.1, "onset_of_direct_absorption_at_10_per_μm_eV": 2.79, "direct_absorption_at_589_nm_per_μm": 1.1, "efficiency_of_an_ideal_solar_cell_0.5_μm_thick_by_direct_absorption_percent": 19.5}, "ground_state": {"method": "r²SCAN", "program": "dft", "energy_above_hull_meV_per_atom": 55, "magnetic_order": "none"}, "notes_on_the_results": {"notes": ["Every transition is moved up by 1.23 eV, which makes the least direct gap 1.99 eV, as in HSE06. That is also its band gap.", "The transition across r²SCAN's least direct gap, at Γ, is weak: its Kane energy 2|p|²/m is 0.10 eV, as a mean over polarisations (0.00 across c and 0.29 along c). No transition at that point up to 3.0 eV higher has a mean Kane energy of 1 eV.", "Some polarisation reaches 1 per μm at 2.00 eV, and at 2.29 eV all of them do, a spread of 0.28 eV. By axis, it is first reached at 2.29 eV across c and 2.00 eV along c.", "Up to 9 eV, the mean ε₂, smoothed by 0.1 eV, has 5 peaks, of which the lowest in energy and the most prominent are 3.0 at 3.0 eV, 1.2 at 4.0 eV, 1.4 at 5.7 eV and 4.1 at 8.2 eV.", "Light of 589 nm lies above the direct gap, so the index there is the real part of a complex one, which we haven't tested and which can change fast with the wavelength. The mean index rises by 0.1567 from 656 to 486 nm, for an Abbe number of 6.0, which doesn't count, since the crystal absorbs at or near those wavelengths.", "Sunlight (AM1.5G) offers 14.7 mA/cm² above the band gap of 1.99 eV, of which a film 500 nm thick on a mirror, with no reflection at its front, absorbs 12.6. With only the radiative loss of a perfect absorber with that gap, a film's efficiency would be 19.5%. That is as uncertain as the absorption near the edge.", "The shift exceeds the gap that it corrects, so the strength of the absorption near the edge is uncertain. If p, d or f levels of Pb form a band edge, spin–orbit coupling mixes them, which can brighten a weak or forbidden transition, though not one that parity forbids, and can shrink the spread between polarisations."]}, "run_times": {"this_property": ["HSE06 single point with band energies (12 atoms, 75 k-points, bands at 5 k-points): 74 s on 16 vCPUs (Intel Xeon).", "r²SCAN single point with independent-particle optics (12 atoms, 200 k-points, 100-point k-mesh for the optics, 105 bands, k·p interpolation between the k-points): 90 s on 4 vCPUs (Intel Xeon).", "r²SCAN single point with independent-particle optics (12 atoms, 200 k-points, 1 k-point for the optics, 22 empty bands): 38 s on 4 vCPUs (Intel Xeon).", "Together these used 28 vCPU-minutes."]}}